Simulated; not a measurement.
{"series": "the dangling bond left at site 106 in a stack of SiO₂ on relaxed Si₀.₅Ge₀.₅(001), and in stacks of the same bonding, by the channel's share of Ge", "what_changes": "the channel's share of Ge", "about": "These values are gathered from the members' own records, and the series may have further members that aren't given here. A pair of members is compared in the methods that have both. The methods disagree on it if two put it in opposite orders, each by more than any stated margin, and it's otherwise too close to tell if one is within that margin. Signs are counted likewise. A percentage is null where the mean size is within the margin. Agreement between methods doesn't show that they're right.", "quantities": [{"quantity": "the level +1/0, in eV over the valence edge that each member names", "methods_and_checks": [{"for": ["25%: a dangling bond on Ge, backed by two Si and one Ge, 0.9 Å into the Si₀.₇₅Ge₀.₂₅ from interface 1, relaxed Si₀.₇₅Ge₀.₂₅(001) under SiO₂ (at H106), from the valence edge of Si₀.₇₅Ge₀.₂₅"], "about": "Plane-wave PAW DFT, with waves that fade out about a cutoff of 510 eV and end at 561, the one k-point (¼, ¼, ¼) and 0.01 eV of Gaussian smearing. The meta-GGA r²SCAN and the screened hybrid HSE06 each relaxed all the atoms, at a fixed lattice. Each cell is a periodic stack of 200 to 350 atoms or so, and a charge's images are corrected for in a model of layered dielectrics. Each charge has the lowest form that a search found near that site with the charge kept at the defect. Where a level lies outside the stack's gap, one of its charges is only metastable, and may lie several eV over a form that gives its carrier to the bands. A layer's band edges are calculated apart, in the same functional on a k-mesh, and lined up by the potential at its inner atoms. They are the bulk material's, and lack a thin layer's confinement, though a monolayer's are those of the lone sheet. A crystal's have r²SCAN's shift from spin–orbit coupling, which nothing else has, and a glass's lie in the tails of its bands. Against 10 measured levels of dangling bonds at Si and SiC under SiO₂, HSE06 was 0.58 eV off on average (28% of the gap). That failed our check, as it did no better between like cases than predicting no change. On Si its +1/0 levels were on average 0.31 eV too low (28%), and its 0/−1 levels 0.13 eV too high (12%). On SiC those of a C adatom over a second-layer C, which may not be the measured centre, were 2.01 eV too high (62%). Against 46 measured levels of main-group defects in bulk crystals, placed in the middle of such stacks' channels, HSE06 gave a value for 43, and was 0.13 eV off on average (7% of the gap). That missed our marks, but beat predicting no change between like cases. Against 24 measured levels of transition metals placed likewise, HSE06 was 0.18 eV off on average (13% of the gap). That passed our check. Against 9 measured levels in insulators, which are less surely assigned, HSE06 gave a value for 7, and was 0.54 eV off on average (8% of the insulator's calculated gap), mostly too low. That missed our marks, but beat predicting no change between like cases. Against 36 measured valence offsets at insulators, HSE06 was 0.73 eV off on average (36% of their size), mostly too low. That missed our marks, but beat predicting no change between like cases. HSE06's isotropic hyperfine couplings were a median of 22% from 9 measured ones. That missed our marks, but beat predicting no change between like cases. On SiO₂ on relaxed Si₀.₇₅Ge₀.₂₅(001): The alloy's order has two planes of pure Si and two of half Ge in turn, which a trend with depth will follow."}, {"for": ["50%: a dangling bond on Ge, backed by two Si and one Ge, 0.9 Å into the Si₀.₅Ge₀.₅ from interface 1, relaxed Si₀.₅Ge₀.₅(001) under SiO₂ (at H106), from the valence edge of Si₀.₅Ge₀.₅"], "about": "Plane-wave PAW DFT, with waves that fade out about a cutoff of 510 eV and end at 561, the one k-point (¼, ¼, ¼) and 0.01 eV of Gaussian smearing. The meta-GGA r²SCAN and the screened hybrid HSE06 each relaxed all the atoms, at a fixed lattice. Each cell is a periodic stack of 200 to 350 atoms or so, and a charge's images are corrected for in a model of layered dielectrics. Each charge has the lowest form that a search found near that site with the charge kept at the defect. Where a level lies outside the stack's gap, one of its charges is only metastable, and may lie several eV over a form that gives its carrier to the bands. A layer's band edges are calculated apart, in the same functional on a k-mesh, and lined up by the potential at its inner atoms. They are the bulk material's, and lack a thin layer's confinement, though a monolayer's are those of the lone sheet. A crystal's have r²SCAN's shift from spin–orbit coupling, which nothing else has, and a glass's lie in the tails of its bands. Against 10 measured levels of dangling bonds at Si and SiC under SiO₂, HSE06 was 0.58 eV off on average (28% of the gap). That failed our check, as it did no better between like cases than predicting no change. On Si its +1/0 levels were on average 0.31 eV too low (28%), and its 0/−1 levels 0.13 eV too high (12%). On SiC those of a C adatom over a second-layer C, which may not be the measured centre, were 2.01 eV too high (62%). Against 46 measured levels of main-group defects in bulk crystals, placed in the middle of such stacks' channels, HSE06 gave a value for 43, and was 0.13 eV off on average (7% of the gap). That missed our marks, but beat predicting no change between like cases. Against 24 measured levels of transition metals placed likewise, HSE06 was 0.18 eV off on average (13% of the gap). That passed our check. Against 9 measured levels in insulators, which are less surely assigned, HSE06 gave a value for 7, and was 0.54 eV off on average (8% of the insulator's calculated gap), mostly too low. That missed our marks, but beat predicting no change between like cases. Against 36 measured valence offsets at insulators, HSE06 was 0.73 eV off on average (36% of their size), mostly too low. That missed our marks, but beat predicting no change between like cases. HSE06's isotropic hyperfine couplings were a median of 22% from 9 measured ones. That missed our marks, but beat predicting no change between like cases."}, {"for": ["75%: a dangling bond on Ge, backed by two Si and one Ge, 0.9 Å into the Si₀.₂₅Ge₀.₇₅ from interface 1, relaxed Si₀.₂₅Ge₀.₇₅(001) under SiO₂ (at H106), from the valence edge of Si₀.₂₅Ge₀.₇₅"], "about": "Plane-wave PAW DFT, with waves that fade out about a cutoff of 510 eV and end at 561, the one k-point (¼, ¼, ¼) and 0.01 eV of Gaussian smearing. The meta-GGA r²SCAN and the screened hybrid HSE06 each relaxed all the atoms, at a fixed lattice. Each cell is a periodic stack of 200 to 350 atoms or so, and a charge's images are corrected for in a model of layered dielectrics. Each charge has the lowest form that a search found near that site with the charge kept at the defect. Where a level lies outside the stack's gap, one of its charges is only metastable, and may lie several eV over a form that gives its carrier to the bands. A layer's band edges are calculated apart, in the same functional on a k-mesh, and lined up by the potential at its inner atoms. They are the bulk material's, and lack a thin layer's confinement, though a monolayer's are those of the lone sheet. A crystal's have r²SCAN's shift from spin–orbit coupling, which nothing else has, and a glass's lie in the tails of its bands. Against 10 measured levels of dangling bonds at Si and SiC under SiO₂, HSE06 was 0.58 eV off on average (28% of the gap). That failed our check, as it did no better between like cases than predicting no change. On Si its +1/0 levels were on average 0.31 eV too low (28%), and its 0/−1 levels 0.13 eV too high (12%). On SiC those of a C adatom over a second-layer C, which may not be the measured centre, were 2.01 eV too high (62%). Against 46 measured levels of main-group defects in bulk crystals, placed in the middle of such stacks' channels, HSE06 gave a value for 43, and was 0.13 eV off on average (7% of the gap). That missed our marks, but beat predicting no change between like cases. Against 24 measured levels of transition metals placed likewise, HSE06 was 0.18 eV off on average (13% of the gap). That passed our check. Against 9 measured levels in insulators, which are less surely assigned, HSE06 gave a value for 7, and was 0.54 eV off on average (8% of the insulator's calculated gap), mostly too low. That missed our marks, but beat predicting no change between like cases. Against 36 measured valence offsets at insulators, HSE06 was 0.73 eV off on average (36% of their size), mostly too low. That missed our marks, but beat predicting no change between like cases. HSE06's isotropic hyperfine couplings were a median of 22% from 9 measured ones. That missed our marks, but beat predicting no change between like cases. On SiO₂ on relaxed Si₀.₂₅Ge₀.₇₅(001): The alloy's order has two planes of pure Ge and two of half Ge in turn, which a trend with depth will follow."}], "members": [{"member": "25%: a dangling bond on Ge, backed by two Si and one Ge, 0.9 Å into the Si₀.₇₅Ge₀.₂₅ from interface 1, relaxed Si₀.₇₅Ge₀.₂₅(001) under SiO₂ (at H106), from the valence edge of Si₀.₇₅Ge₀.₂₅", "note": "In r²SCAN the search found a lower electronic state for charge +1, whose energy is given without a relaxation of its own.", "HSE06": -0.27, "HISS": -0.17, "TASK": -0.62, "r²SCAN": -0.36}, {"member": "50%: a dangling bond on Ge, backed by two Si and one Ge, 0.9 Å into the Si₀.₅Ge₀.₅ from interface 1, relaxed Si₀.₅Ge₀.₅(001) under SiO₂ (at H106), from the valence edge of Si₀.₅Ge₀.₅", "HSE06": -0.4, "HISS": -0.32, "TASK": -0.67}, {"member": "75%: a dangling bond on Ge, backed by two Si and one Ge, 0.9 Å into the Si₀.₂₅Ge₀.₇₅ from interface 1, relaxed Si₀.₂₅Ge₀.₇₅(001) under SiO₂ (at H106), from the valence edge of Si₀.₂₅Ge₀.₇₅", "HSE06": -0.44, "HISS": -0.37, "TASK": -0.68}], "agreement": {"margin": 0.05, "HISS against HSE06": {"on_each_member's_sign": {"agree": 3, "disagree": 0}, "on_each_pair's_order": {"agree": 2, "disagree": 0, "too_close_to_tell": 1}, "mean_difference": 0.0833, "mean_absolute_difference_as_percent_of_the_mean_size": 22.5, "mean_absolute_difference_in_changes_between_members_as_percent_of_their_mean_size": 17.6}, "TASK against HSE06": {"on_each_member's_sign": {"agree": 3, "disagree": 0}, "on_each_pair's_order": {"agree": 1, "disagree": 0, "too_close_to_tell": 2}, "mean_difference": -0.287, "mean_absolute_difference_as_percent_of_the_mean_size": 77.5, "mean_absolute_difference_in_changes_between_members_as_percent_of_their_mean_size": 64.7}}}, {"quantity": "the level 0/−1, in eV over the valence edge that each member names", "methods_and_checks": [{"for": ["25%: a dangling bond on Ge, backed by two Si and one Ge, 0.9 Å into the Si₀.₇₅Ge₀.₂₅ from interface 1, relaxed Si₀.₇₅Ge₀.₂₅(001) under SiO₂ (at H106), from the valence edge of Si₀.₇₅Ge₀.₂₅"], "about": "Plane-wave PAW DFT, with waves that fade out about a cutoff of 510 eV and end at 561, the one k-point (¼, ¼, ¼) and 0.01 eV of Gaussian smearing. The meta-GGA r²SCAN and the screened hybrid HSE06 each relaxed all the atoms, at a fixed lattice. Each cell is a periodic stack of 200 to 350 atoms or so, and a charge's images are corrected for in a model of layered dielectrics. Each charge has the lowest form that a search found near that site with the charge kept at the defect. Where a level lies outside the stack's gap, one of its charges is only metastable, and may lie several eV over a form that gives its carrier to the bands. A layer's band edges are calculated apart, in the same functional on a k-mesh, and lined up by the potential at its inner atoms. They are the bulk material's, and lack a thin layer's confinement, though a monolayer's are those of the lone sheet. A crystal's have r²SCAN's shift from spin–orbit coupling, which nothing else has, and a glass's lie in the tails of its bands. Against 10 measured levels of dangling bonds at Si and SiC under SiO₂, HSE06 was 0.58 eV off on average (28% of the gap). That failed our check, as it did no better between like cases than predicting no change. On Si its +1/0 levels were on average 0.31 eV too low (28%), and its 0/−1 levels 0.13 eV too high (12%). On SiC those of a C adatom over a second-layer C, which may not be the measured centre, were 2.01 eV too high (62%). Against 46 measured levels of main-group defects in bulk crystals, placed in the middle of such stacks' channels, HSE06 gave a value for 43, and was 0.13 eV off on average (7% of the gap). That missed our marks, but beat predicting no change between like cases. Against 24 measured levels of transition metals placed likewise, HSE06 was 0.18 eV off on average (13% of the gap). That passed our check. Against 9 measured levels in insulators, which are less surely assigned, HSE06 gave a value for 7, and was 0.54 eV off on average (8% of the insulator's calculated gap), mostly too low. That missed our marks, but beat predicting no change between like cases. Against 36 measured valence offsets at insulators, HSE06 was 0.73 eV off on average (36% of their size), mostly too low. That missed our marks, but beat predicting no change between like cases. HSE06's isotropic hyperfine couplings were a median of 22% from 9 measured ones. That missed our marks, but beat predicting no change between like cases. On SiO₂ on relaxed Si₀.₇₅Ge₀.₂₅(001): The alloy's order has two planes of pure Si and two of half Ge in turn, which a trend with depth will follow."}, {"for": ["50%: a dangling bond on Ge, backed by two Si and one Ge, 0.9 Å into the Si₀.₅Ge₀.₅ from interface 1, relaxed Si₀.₅Ge₀.₅(001) under SiO₂ (at H106), from the valence edge of Si₀.₅Ge₀.₅"], "about": "Plane-wave PAW DFT, with waves that fade out about a cutoff of 510 eV and end at 561, the one k-point (¼, ¼, ¼) and 0.01 eV of Gaussian smearing. The meta-GGA r²SCAN and the screened hybrid HSE06 each relaxed all the atoms, at a fixed lattice. Each cell is a periodic stack of 200 to 350 atoms or so, and a charge's images are corrected for in a model of layered dielectrics. Each charge has the lowest form that a search found near that site with the charge kept at the defect. Where a level lies outside the stack's gap, one of its charges is only metastable, and may lie several eV over a form that gives its carrier to the bands. A layer's band edges are calculated apart, in the same functional on a k-mesh, and lined up by the potential at its inner atoms. They are the bulk material's, and lack a thin layer's confinement, though a monolayer's are those of the lone sheet. A crystal's have r²SCAN's shift from spin–orbit coupling, which nothing else has, and a glass's lie in the tails of its bands. Against 10 measured levels of dangling bonds at Si and SiC under SiO₂, HSE06 was 0.58 eV off on average (28% of the gap). That failed our check, as it did no better between like cases than predicting no change. On Si its +1/0 levels were on average 0.31 eV too low (28%), and its 0/−1 levels 0.13 eV too high (12%). On SiC those of a C adatom over a second-layer C, which may not be the measured centre, were 2.01 eV too high (62%). Against 46 measured levels of main-group defects in bulk crystals, placed in the middle of such stacks' channels, HSE06 gave a value for 43, and was 0.13 eV off on average (7% of the gap). That missed our marks, but beat predicting no change between like cases. Against 24 measured levels of transition metals placed likewise, HSE06 was 0.18 eV off on average (13% of the gap). That passed our check. Against 9 measured levels in insulators, which are less surely assigned, HSE06 gave a value for 7, and was 0.54 eV off on average (8% of the insulator's calculated gap), mostly too low. That missed our marks, but beat predicting no change between like cases. Against 36 measured valence offsets at insulators, HSE06 was 0.73 eV off on average (36% of their size), mostly too low. That missed our marks, but beat predicting no change between like cases. HSE06's isotropic hyperfine couplings were a median of 22% from 9 measured ones. That missed our marks, but beat predicting no change between like cases."}, {"for": ["75%: a dangling bond on Ge, backed by two Si and one Ge, 0.9 Å into the Si₀.₂₅Ge₀.₇₅ from interface 1, relaxed Si₀.₂₅Ge₀.₇₅(001) under SiO₂ (at H106), from the valence edge of Si₀.₂₅Ge₀.₇₅"], "about": "Plane-wave PAW DFT, with waves that fade out about a cutoff of 510 eV and end at 561, the one k-point (¼, ¼, ¼) and 0.01 eV of Gaussian smearing. The meta-GGA r²SCAN and the screened hybrid HSE06 each relaxed all the atoms, at a fixed lattice. Each cell is a periodic stack of 200 to 350 atoms or so, and a charge's images are corrected for in a model of layered dielectrics. Each charge has the lowest form that a search found near that site with the charge kept at the defect. Where a level lies outside the stack's gap, one of its charges is only metastable, and may lie several eV over a form that gives its carrier to the bands. A layer's band edges are calculated apart, in the same functional on a k-mesh, and lined up by the potential at its inner atoms. They are the bulk material's, and lack a thin layer's confinement, though a monolayer's are those of the lone sheet. A crystal's have r²SCAN's shift from spin–orbit coupling, which nothing else has, and a glass's lie in the tails of its bands. Against 10 measured levels of dangling bonds at Si and SiC under SiO₂, HSE06 was 0.58 eV off on average (28% of the gap). That failed our check, as it did no better between like cases than predicting no change. On Si its +1/0 levels were on average 0.31 eV too low (28%), and its 0/−1 levels 0.13 eV too high (12%). On SiC those of a C adatom over a second-layer C, which may not be the measured centre, were 2.01 eV too high (62%). Against 46 measured levels of main-group defects in bulk crystals, placed in the middle of such stacks' channels, HSE06 gave a value for 43, and was 0.13 eV off on average (7% of the gap). That missed our marks, but beat predicting no change between like cases. Against 24 measured levels of transition metals placed likewise, HSE06 was 0.18 eV off on average (13% of the gap). That passed our check. Against 9 measured levels in insulators, which are less surely assigned, HSE06 gave a value for 7, and was 0.54 eV off on average (8% of the insulator's calculated gap), mostly too low. That missed our marks, but beat predicting no change between like cases. Against 36 measured valence offsets at insulators, HSE06 was 0.73 eV off on average (36% of their size), mostly too low. That missed our marks, but beat predicting no change between like cases. HSE06's isotropic hyperfine couplings were a median of 22% from 9 measured ones. That missed our marks, but beat predicting no change between like cases. On SiO₂ on relaxed Si₀.₂₅Ge₀.₇₅(001): The alloy's order has two planes of pure Ge and two of half Ge in turn, which a trend with depth will follow."}], "members": [{"member": "25%: a dangling bond on Ge, backed by two Si and one Ge, 0.9 Å into the Si₀.₇₅Ge₀.₂₅ from interface 1, relaxed Si₀.₇₅Ge₀.₂₅(001) under SiO₂ (at H106), from the valence edge of Si₀.₇₅Ge₀.₂₅", "note": "In r²SCAN the search found a lower electronic state for charge +1, whose energy is given without a relaxation of its own.", "HSE06": 0.48, "HISS": 0.79, "TASK": 0.33, "r²SCAN": 0.26}, {"member": "50%: a dangling bond on Ge, backed by two Si and one Ge, 0.9 Å into the Si₀.₅Ge₀.₅ from interface 1, relaxed Si₀.₅Ge₀.₅(001) under SiO₂ (at H106), from the valence edge of Si₀.₅Ge₀.₅", "HSE06": 0.3, "HISS": 0.6, "TASK": 0.15, "r²SCAN": 0.09}, {"member": "75%: a dangling bond on Ge, backed by two Si and one Ge, 0.9 Å into the Si₀.₂₅Ge₀.₇₅ from interface 1, relaxed Si₀.₂₅Ge₀.₇₅(001) under SiO₂ (at H106), from the valence edge of Si₀.₂₅Ge₀.₇₅", "HSE06": 0.22, "HISS": 0.5, "TASK": 0.06, "r²SCAN": 0.01}], "agreement": {"margin": 0.05, "HISS against HSE06": {"on_each_member's_sign": {"agree": 3, "disagree": 0}, "on_each_pair's_order": {"agree": 3, "disagree": 0}, "mean_difference": 0.297, "mean_absolute_difference_as_percent_of_the_mean_size": 89.0, "mean_absolute_difference_in_changes_between_members_as_percent_of_their_mean_size": 11.5}, "TASK against HSE06": {"on_each_member's_sign": {"agree": 3, "disagree": 0}, "on_each_pair's_order": {"agree": 3, "disagree": 0}, "mean_difference": -0.153, "mean_absolute_difference_as_percent_of_the_mean_size": 46.0, "mean_absolute_difference_in_changes_between_members_as_percent_of_their_mean_size": 3.8}, "r²SCAN against HSE06": {"on_each_member's_sign": {"agree": 2, "disagree": 0, "too_close_to_tell": 1}, "on_each_pair's_order": {"agree": 3, "disagree": 0}, "mean_difference": -0.213, "mean_absolute_difference_as_percent_of_the_mean_size": 64.0, "mean_absolute_difference_in_changes_between_members_as_percent_of_their_mean_size": 3.8}}}, {"quantity": "the formation energy of charge +1, in eV, from the site with its H, with atoms exchanged with their elements and the Fermi level at the valence edge that each member names", "methods_and_checks": [{"for": ["25%: a dangling bond on Ge, backed by two Si and one Ge, 0.9 Å into the Si₀.₇₅Ge₀.₂₅ from interface 1, relaxed Si₀.₇₅Ge₀.₂₅(001) under SiO₂ (at H106), from the valence edge of Si₀.₇₅Ge₀.₂₅"], "about": "Plane-wave PAW DFT, with waves that fade out about a cutoff of 510 eV and end at 561, the one k-point (¼, ¼, ¼) and 0.01 eV of Gaussian smearing. The meta-GGA r²SCAN and the screened hybrid HSE06 each relaxed all the atoms, at a fixed lattice. Each cell is a periodic stack of 200 to 350 atoms or so, and a charge's images are corrected for in a model of layered dielectrics. Each charge has the lowest form that a search found near that site with the charge kept at the defect. Where a level lies outside the stack's gap, one of its charges is only metastable, and may lie several eV over a form that gives its carrier to the bands. A layer's band edges are calculated apart, in the same functional on a k-mesh, and lined up by the potential at its inner atoms. They are the bulk material's, and lack a thin layer's confinement, though a monolayer's are those of the lone sheet. A crystal's have r²SCAN's shift from spin–orbit coupling, which nothing else has, and a glass's lie in the tails of its bands. Against 10 measured levels of dangling bonds at Si and SiC under SiO₂, HSE06 was 0.58 eV off on average (28% of the gap). That failed our check, as it did no better between like cases than predicting no change. On Si its +1/0 levels were on average 0.31 eV too low (28%), and its 0/−1 levels 0.13 eV too high (12%). On SiC those of a C adatom over a second-layer C, which may not be the measured centre, were 2.01 eV too high (62%). Against 46 measured levels of main-group defects in bulk crystals, placed in the middle of such stacks' channels, HSE06 gave a value for 43, and was 0.13 eV off on average (7% of the gap). That missed our marks, but beat predicting no change between like cases. Against 24 measured levels of transition metals placed likewise, HSE06 was 0.18 eV off on average (13% of the gap). That passed our check. Against 9 measured levels in insulators, which are less surely assigned, HSE06 gave a value for 7, and was 0.54 eV off on average (8% of the insulator's calculated gap), mostly too low. That missed our marks, but beat predicting no change between like cases. Against 36 measured valence offsets at insulators, HSE06 was 0.73 eV off on average (36% of their size), mostly too low. That missed our marks, but beat predicting no change between like cases. HSE06's isotropic hyperfine couplings were a median of 22% from 9 measured ones. That missed our marks, but beat predicting no change between like cases. On SiO₂ on relaxed Si₀.₇₅Ge₀.₂₅(001): The alloy's order has two planes of pure Si and two of half Ge in turn, which a trend with depth will follow."}, {"for": ["50%: a dangling bond on Ge, backed by two Si and one Ge, 0.9 Å into the Si₀.₅Ge₀.₅ from interface 1, relaxed Si₀.₅Ge₀.₅(001) under SiO₂ (at H106), from the valence edge of Si₀.₅Ge₀.₅"], "about": "Plane-wave PAW DFT, with waves that fade out about a cutoff of 510 eV and end at 561, the one k-point (¼, ¼, ¼) and 0.01 eV of Gaussian smearing. The meta-GGA r²SCAN and the screened hybrid HSE06 each relaxed all the atoms, at a fixed lattice. Each cell is a periodic stack of 200 to 350 atoms or so, and a charge's images are corrected for in a model of layered dielectrics. Each charge has the lowest form that a search found near that site with the charge kept at the defect. Where a level lies outside the stack's gap, one of its charges is only metastable, and may lie several eV over a form that gives its carrier to the bands. A layer's band edges are calculated apart, in the same functional on a k-mesh, and lined up by the potential at its inner atoms. They are the bulk material's, and lack a thin layer's confinement, though a monolayer's are those of the lone sheet. A crystal's have r²SCAN's shift from spin–orbit coupling, which nothing else has, and a glass's lie in the tails of its bands. Against 10 measured levels of dangling bonds at Si and SiC under SiO₂, HSE06 was 0.58 eV off on average (28% of the gap). That failed our check, as it did no better between like cases than predicting no change. On Si its +1/0 levels were on average 0.31 eV too low (28%), and its 0/−1 levels 0.13 eV too high (12%). On SiC those of a C adatom over a second-layer C, which may not be the measured centre, were 2.01 eV too high (62%). Against 46 measured levels of main-group defects in bulk crystals, placed in the middle of such stacks' channels, HSE06 gave a value for 43, and was 0.13 eV off on average (7% of the gap). That missed our marks, but beat predicting no change between like cases. Against 24 measured levels of transition metals placed likewise, HSE06 was 0.18 eV off on average (13% of the gap). That passed our check. Against 9 measured levels in insulators, which are less surely assigned, HSE06 gave a value for 7, and was 0.54 eV off on average (8% of the insulator's calculated gap), mostly too low. That missed our marks, but beat predicting no change between like cases. Against 36 measured valence offsets at insulators, HSE06 was 0.73 eV off on average (36% of their size), mostly too low. That missed our marks, but beat predicting no change between like cases. HSE06's isotropic hyperfine couplings were a median of 22% from 9 measured ones. That missed our marks, but beat predicting no change between like cases."}, {"for": ["75%: a dangling bond on Ge, backed by two Si and one Ge, 0.9 Å into the Si₀.₂₅Ge₀.₇₅ from interface 1, relaxed Si₀.₂₅Ge₀.₇₅(001) under SiO₂ (at H106), from the valence edge of Si₀.₂₅Ge₀.₇₅"], "about": "Plane-wave PAW DFT, with waves that fade out about a cutoff of 510 eV and end at 561, the one k-point (¼, ¼, ¼) and 0.01 eV of Gaussian smearing. The meta-GGA r²SCAN and the screened hybrid HSE06 each relaxed all the atoms, at a fixed lattice. Each cell is a periodic stack of 200 to 350 atoms or so, and a charge's images are corrected for in a model of layered dielectrics. Each charge has the lowest form that a search found near that site with the charge kept at the defect. Where a level lies outside the stack's gap, one of its charges is only metastable, and may lie several eV over a form that gives its carrier to the bands. A layer's band edges are calculated apart, in the same functional on a k-mesh, and lined up by the potential at its inner atoms. They are the bulk material's, and lack a thin layer's confinement, though a monolayer's are those of the lone sheet. A crystal's have r²SCAN's shift from spin–orbit coupling, which nothing else has, and a glass's lie in the tails of its bands. Against 10 measured levels of dangling bonds at Si and SiC under SiO₂, HSE06 was 0.58 eV off on average (28% of the gap). That failed our check, as it did no better between like cases than predicting no change. On Si its +1/0 levels were on average 0.31 eV too low (28%), and its 0/−1 levels 0.13 eV too high (12%). On SiC those of a C adatom over a second-layer C, which may not be the measured centre, were 2.01 eV too high (62%). Against 46 measured levels of main-group defects in bulk crystals, placed in the middle of such stacks' channels, HSE06 gave a value for 43, and was 0.13 eV off on average (7% of the gap). That missed our marks, but beat predicting no change between like cases. Against 24 measured levels of transition metals placed likewise, HSE06 was 0.18 eV off on average (13% of the gap). That passed our check. Against 9 measured levels in insulators, which are less surely assigned, HSE06 gave a value for 7, and was 0.54 eV off on average (8% of the insulator's calculated gap), mostly too low. That missed our marks, but beat predicting no change between like cases. Against 36 measured valence offsets at insulators, HSE06 was 0.73 eV off on average (36% of their size), mostly too low. That missed our marks, but beat predicting no change between like cases. HSE06's isotropic hyperfine couplings were a median of 22% from 9 measured ones. That missed our marks, but beat predicting no change between like cases. On SiO₂ on relaxed Si₀.₂₅Ge₀.₇₅(001): The alloy's order has two planes of pure Ge and two of half Ge in turn, which a trend with depth will follow."}], "members": [{"member": "25%: a dangling bond on Ge, backed by two Si and one Ge, 0.9 Å into the Si₀.₇₅Ge₀.₂₅ from interface 1, relaxed Si₀.₇₅Ge₀.₂₅(001) under SiO₂ (at H106), from the valence edge of Si₀.₇₅Ge₀.₂₅", "note": "In r²SCAN the search found a lower electronic state for charge +1, whose energy is given without a relaxation of its own.", "HSE06": 1.27, "HISS": 1.24, "r²SCAN": 1.33}, {"member": "50%: a dangling bond on Ge, backed by two Si and one Ge, 0.9 Å into the Si₀.₅Ge₀.₅ from interface 1, relaxed Si₀.₅Ge₀.₅(001) under SiO₂ (at H106), from the valence edge of Si₀.₅Ge₀.₅", "HSE06": 1.4, "HISS": 1.39}, {"member": "75%: a dangling bond on Ge, backed by two Si and one Ge, 0.9 Å into the Si₀.₂₅Ge₀.₇₅ from interface 1, relaxed Si₀.₂₅Ge₀.₇₅(001) under SiO₂ (at H106), from the valence edge of Si₀.₂₅Ge₀.₇₅", "HSE06": 1.42, "HISS": 1.42}], "agreement": {"margin": 0.05, "all methods": {"on_each_member's_sign": {"agree": 3, "disagree": 0}, "on_each_pair's_order": {"agree": 2, "disagree": 0, "too_close_to_tell": 1}}, "HISS against HSE06": {"on_each_member's_sign": {"agree": 3, "disagree": 0}, "on_each_pair's_order": {"agree": 2, "disagree": 0, "too_close_to_tell": 1}, "mean_difference": -0.0133, "mean_absolute_difference_as_percent_of_the_mean_size": 1.0, "mean_absolute_difference_in_changes_between_members_as_percent_of_their_mean_size": 20.0}}}, {"quantity": "the formation energy of charge 0, in eV, from the site with its H, with atoms exchanged with their elements", "methods_and_checks": [{"for": ["25%: a dangling bond on Ge, backed by two Si and one Ge, 0.9 Å into the Si₀.₇₅Ge₀.₂₅ from interface 1, relaxed Si₀.₇₅Ge₀.₂₅(001) under SiO₂ (at H106), from the valence edge of Si₀.₇₅Ge₀.₂₅"], "about": "Plane-wave PAW DFT, with waves that fade out about a cutoff of 510 eV and end at 561, the one k-point (¼, ¼, ¼) and 0.01 eV of Gaussian smearing. The meta-GGA r²SCAN and the screened hybrid HSE06 each relaxed all the atoms, at a fixed lattice. Each cell is a periodic stack of 200 to 350 atoms or so, and a charge's images are corrected for in a model of layered dielectrics. Each charge has the lowest form that a search found near that site with the charge kept at the defect. Where a level lies outside the stack's gap, one of its charges is only metastable, and may lie several eV over a form that gives its carrier to the bands. A layer's band edges are calculated apart, in the same functional on a k-mesh, and lined up by the potential at its inner atoms. They are the bulk material's, and lack a thin layer's confinement, though a monolayer's are those of the lone sheet. A crystal's have r²SCAN's shift from spin–orbit coupling, which nothing else has, and a glass's lie in the tails of its bands. Against 10 measured levels of dangling bonds at Si and SiC under SiO₂, HSE06 was 0.58 eV off on average (28% of the gap). That failed our check, as it did no better between like cases than predicting no change. On Si its +1/0 levels were on average 0.31 eV too low (28%), and its 0/−1 levels 0.13 eV too high (12%). On SiC those of a C adatom over a second-layer C, which may not be the measured centre, were 2.01 eV too high (62%). Against 46 measured levels of main-group defects in bulk crystals, placed in the middle of such stacks' channels, HSE06 gave a value for 43, and was 0.13 eV off on average (7% of the gap). That missed our marks, but beat predicting no change between like cases. Against 24 measured levels of transition metals placed likewise, HSE06 was 0.18 eV off on average (13% of the gap). That passed our check. Against 9 measured levels in insulators, which are less surely assigned, HSE06 gave a value for 7, and was 0.54 eV off on average (8% of the insulator's calculated gap), mostly too low. That missed our marks, but beat predicting no change between like cases. Against 36 measured valence offsets at insulators, HSE06 was 0.73 eV off on average (36% of their size), mostly too low. That missed our marks, but beat predicting no change between like cases. HSE06's isotropic hyperfine couplings were a median of 22% from 9 measured ones. That missed our marks, but beat predicting no change between like cases. On SiO₂ on relaxed Si₀.₇₅Ge₀.₂₅(001): The alloy's order has two planes of pure Si and two of half Ge in turn, which a trend with depth will follow."}, {"for": ["50%: a dangling bond on Ge, backed by two Si and one Ge, 0.9 Å into the Si₀.₅Ge₀.₅ from interface 1, relaxed Si₀.₅Ge₀.₅(001) under SiO₂ (at H106), from the valence edge of Si₀.₅Ge₀.₅"], "about": "Plane-wave PAW DFT, with waves that fade out about a cutoff of 510 eV and end at 561, the one k-point (¼, ¼, ¼) and 0.01 eV of Gaussian smearing. The meta-GGA r²SCAN and the screened hybrid HSE06 each relaxed all the atoms, at a fixed lattice. Each cell is a periodic stack of 200 to 350 atoms or so, and a charge's images are corrected for in a model of layered dielectrics. Each charge has the lowest form that a search found near that site with the charge kept at the defect. Where a level lies outside the stack's gap, one of its charges is only metastable, and may lie several eV over a form that gives its carrier to the bands. A layer's band edges are calculated apart, in the same functional on a k-mesh, and lined up by the potential at its inner atoms. They are the bulk material's, and lack a thin layer's confinement, though a monolayer's are those of the lone sheet. A crystal's have r²SCAN's shift from spin–orbit coupling, which nothing else has, and a glass's lie in the tails of its bands. Against 10 measured levels of dangling bonds at Si and SiC under SiO₂, HSE06 was 0.58 eV off on average (28% of the gap). That failed our check, as it did no better between like cases than predicting no change. On Si its +1/0 levels were on average 0.31 eV too low (28%), and its 0/−1 levels 0.13 eV too high (12%). On SiC those of a C adatom over a second-layer C, which may not be the measured centre, were 2.01 eV too high (62%). Against 46 measured levels of main-group defects in bulk crystals, placed in the middle of such stacks' channels, HSE06 gave a value for 43, and was 0.13 eV off on average (7% of the gap). That missed our marks, but beat predicting no change between like cases. Against 24 measured levels of transition metals placed likewise, HSE06 was 0.18 eV off on average (13% of the gap). That passed our check. Against 9 measured levels in insulators, which are less surely assigned, HSE06 gave a value for 7, and was 0.54 eV off on average (8% of the insulator's calculated gap), mostly too low. That missed our marks, but beat predicting no change between like cases. Against 36 measured valence offsets at insulators, HSE06 was 0.73 eV off on average (36% of their size), mostly too low. That missed our marks, but beat predicting no change between like cases. HSE06's isotropic hyperfine couplings were a median of 22% from 9 measured ones. That missed our marks, but beat predicting no change between like cases."}, {"for": ["75%: a dangling bond on Ge, backed by two Si and one Ge, 0.9 Å into the Si₀.₂₅Ge₀.₇₅ from interface 1, relaxed Si₀.₂₅Ge₀.₇₅(001) under SiO₂ (at H106), from the valence edge of Si₀.₂₅Ge₀.₇₅"], "about": "Plane-wave PAW DFT, with waves that fade out about a cutoff of 510 eV and end at 561, the one k-point (¼, ¼, ¼) and 0.01 eV of Gaussian smearing. The meta-GGA r²SCAN and the screened hybrid HSE06 each relaxed all the atoms, at a fixed lattice. Each cell is a periodic stack of 200 to 350 atoms or so, and a charge's images are corrected for in a model of layered dielectrics. Each charge has the lowest form that a search found near that site with the charge kept at the defect. Where a level lies outside the stack's gap, one of its charges is only metastable, and may lie several eV over a form that gives its carrier to the bands. A layer's band edges are calculated apart, in the same functional on a k-mesh, and lined up by the potential at its inner atoms. They are the bulk material's, and lack a thin layer's confinement, though a monolayer's are those of the lone sheet. A crystal's have r²SCAN's shift from spin–orbit coupling, which nothing else has, and a glass's lie in the tails of its bands. Against 10 measured levels of dangling bonds at Si and SiC under SiO₂, HSE06 was 0.58 eV off on average (28% of the gap). That failed our check, as it did no better between like cases than predicting no change. On Si its +1/0 levels were on average 0.31 eV too low (28%), and its 0/−1 levels 0.13 eV too high (12%). On SiC those of a C adatom over a second-layer C, which may not be the measured centre, were 2.01 eV too high (62%). Against 46 measured levels of main-group defects in bulk crystals, placed in the middle of such stacks' channels, HSE06 gave a value for 43, and was 0.13 eV off on average (7% of the gap). That missed our marks, but beat predicting no change between like cases. Against 24 measured levels of transition metals placed likewise, HSE06 was 0.18 eV off on average (13% of the gap). That passed our check. Against 9 measured levels in insulators, which are less surely assigned, HSE06 gave a value for 7, and was 0.54 eV off on average (8% of the insulator's calculated gap), mostly too low. That missed our marks, but beat predicting no change between like cases. Against 36 measured valence offsets at insulators, HSE06 was 0.73 eV off on average (36% of their size), mostly too low. That missed our marks, but beat predicting no change between like cases. HSE06's isotropic hyperfine couplings were a median of 22% from 9 measured ones. That missed our marks, but beat predicting no change between like cases. On SiO₂ on relaxed Si₀.₂₅Ge₀.₇₅(001): The alloy's order has two planes of pure Ge and two of half Ge in turn, which a trend with depth will follow."}], "members": [{"member": "25%: a dangling bond on Ge, backed by two Si and one Ge, 0.9 Å into the Si₀.₇₅Ge₀.₂₅ from interface 1, relaxed Si₀.₇₅Ge₀.₂₅(001) under SiO₂ (at H106), from the valence edge of Si₀.₇₅Ge₀.₂₅", "note": "In r²SCAN the search found a lower electronic state for charge +1, whose energy is given without a relaxation of its own.", "HSE06": 1.0, "HISS": 1.07, "r²SCAN": 0.97}, {"member": "50%: a dangling bond on Ge, backed by two Si and one Ge, 0.9 Å into the Si₀.₅Ge₀.₅ from interface 1, relaxed Si₀.₅Ge₀.₅(001) under SiO₂ (at H106), from the valence edge of Si₀.₅Ge₀.₅", "HSE06": 1.0, "HISS": 1.07, "r²SCAN": 0.97}, {"member": "75%: a dangling bond on Ge, backed by two Si and one Ge, 0.9 Å into the Si₀.₂₅Ge₀.₇₅ from interface 1, relaxed Si₀.₂₅Ge₀.₇₅(001) under SiO₂ (at H106), from the valence edge of Si₀.₂₅Ge₀.₇₅", "HSE06": 0.99, "HISS": 1.06, "r²SCAN": 0.95}], "agreement": {"margin": 0.05, "all methods": {"on_each_member's_sign": {"agree": 3, "disagree": 0}, "on_each_pair's_order": {"agree": 0, "disagree": 0, "too_close_to_tell": 3}}, "HISS against HSE06": {"on_each_member's_sign": {"agree": 3, "disagree": 0}, "on_each_pair's_order": {"agree": 0, "disagree": 0, "too_close_to_tell": 3}, "mean_difference": 0.07, "mean_absolute_difference_as_percent_of_the_mean_size": 7.0, "mean_absolute_difference_in_changes_between_members_as_percent_of_their_mean_size": null}, "r²SCAN against HSE06": {"on_each_member's_sign": {"agree": 3, "disagree": 0}, "on_each_pair's_order": {"agree": 0, "disagree": 0, "too_close_to_tell": 3}, "mean_difference": -0.0333, "mean_absolute_difference_as_percent_of_the_mean_size": 3.3, "mean_absolute_difference_in_changes_between_members_as_percent_of_their_mean_size": null}}}, {"quantity": "the formation energy of charge −1, in eV, from the site with its H, with atoms exchanged with their elements and the Fermi level at the valence edge that each member names", "methods_and_checks": [{"for": ["25%: a dangling bond on Ge, backed by two Si and one Ge, 0.9 Å into the Si₀.₇₅Ge₀.₂₅ from interface 1, relaxed Si₀.₇₅Ge₀.₂₅(001) under SiO₂ (at H106), from the valence edge of Si₀.₇₅Ge₀.₂₅"], "about": "Plane-wave PAW DFT, with waves that fade out about a cutoff of 510 eV and end at 561, the one k-point (¼, ¼, ¼) and 0.01 eV of Gaussian smearing. The meta-GGA r²SCAN and the screened hybrid HSE06 each relaxed all the atoms, at a fixed lattice. Each cell is a periodic stack of 200 to 350 atoms or so, and a charge's images are corrected for in a model of layered dielectrics. Each charge has the lowest form that a search found near that site with the charge kept at the defect. Where a level lies outside the stack's gap, one of its charges is only metastable, and may lie several eV over a form that gives its carrier to the bands. A layer's band edges are calculated apart, in the same functional on a k-mesh, and lined up by the potential at its inner atoms. They are the bulk material's, and lack a thin layer's confinement, though a monolayer's are those of the lone sheet. A crystal's have r²SCAN's shift from spin–orbit coupling, which nothing else has, and a glass's lie in the tails of its bands. Against 10 measured levels of dangling bonds at Si and SiC under SiO₂, HSE06 was 0.58 eV off on average (28% of the gap). That failed our check, as it did no better between like cases than predicting no change. On Si its +1/0 levels were on average 0.31 eV too low (28%), and its 0/−1 levels 0.13 eV too high (12%). On SiC those of a C adatom over a second-layer C, which may not be the measured centre, were 2.01 eV too high (62%). Against 46 measured levels of main-group defects in bulk crystals, placed in the middle of such stacks' channels, HSE06 gave a value for 43, and was 0.13 eV off on average (7% of the gap). That missed our marks, but beat predicting no change between like cases. Against 24 measured levels of transition metals placed likewise, HSE06 was 0.18 eV off on average (13% of the gap). That passed our check. Against 9 measured levels in insulators, which are less surely assigned, HSE06 gave a value for 7, and was 0.54 eV off on average (8% of the insulator's calculated gap), mostly too low. That missed our marks, but beat predicting no change between like cases. Against 36 measured valence offsets at insulators, HSE06 was 0.73 eV off on average (36% of their size), mostly too low. That missed our marks, but beat predicting no change between like cases. HSE06's isotropic hyperfine couplings were a median of 22% from 9 measured ones. That missed our marks, but beat predicting no change between like cases. On SiO₂ on relaxed Si₀.₇₅Ge₀.₂₅(001): The alloy's order has two planes of pure Si and two of half Ge in turn, which a trend with depth will follow."}, {"for": ["50%: a dangling bond on Ge, backed by two Si and one Ge, 0.9 Å into the Si₀.₅Ge₀.₅ from interface 1, relaxed Si₀.₅Ge₀.₅(001) under SiO₂ (at H106), from the valence edge of Si₀.₅Ge₀.₅"], "about": "Plane-wave PAW DFT, with waves that fade out about a cutoff of 510 eV and end at 561, the one k-point (¼, ¼, ¼) and 0.01 eV of Gaussian smearing. The meta-GGA r²SCAN and the screened hybrid HSE06 each relaxed all the atoms, at a fixed lattice. Each cell is a periodic stack of 200 to 350 atoms or so, and a charge's images are corrected for in a model of layered dielectrics. Each charge has the lowest form that a search found near that site with the charge kept at the defect. Where a level lies outside the stack's gap, one of its charges is only metastable, and may lie several eV over a form that gives its carrier to the bands. A layer's band edges are calculated apart, in the same functional on a k-mesh, and lined up by the potential at its inner atoms. They are the bulk material's, and lack a thin layer's confinement, though a monolayer's are those of the lone sheet. A crystal's have r²SCAN's shift from spin–orbit coupling, which nothing else has, and a glass's lie in the tails of its bands. Against 10 measured levels of dangling bonds at Si and SiC under SiO₂, HSE06 was 0.58 eV off on average (28% of the gap). That failed our check, as it did no better between like cases than predicting no change. On Si its +1/0 levels were on average 0.31 eV too low (28%), and its 0/−1 levels 0.13 eV too high (12%). On SiC those of a C adatom over a second-layer C, which may not be the measured centre, were 2.01 eV too high (62%). Against 46 measured levels of main-group defects in bulk crystals, placed in the middle of such stacks' channels, HSE06 gave a value for 43, and was 0.13 eV off on average (7% of the gap). That missed our marks, but beat predicting no change between like cases. Against 24 measured levels of transition metals placed likewise, HSE06 was 0.18 eV off on average (13% of the gap). That passed our check. Against 9 measured levels in insulators, which are less surely assigned, HSE06 gave a value for 7, and was 0.54 eV off on average (8% of the insulator's calculated gap), mostly too low. That missed our marks, but beat predicting no change between like cases. Against 36 measured valence offsets at insulators, HSE06 was 0.73 eV off on average (36% of their size), mostly too low. That missed our marks, but beat predicting no change between like cases. HSE06's isotropic hyperfine couplings were a median of 22% from 9 measured ones. That missed our marks, but beat predicting no change between like cases."}, {"for": ["75%: a dangling bond on Ge, backed by two Si and one Ge, 0.9 Å into the Si₀.₂₅Ge₀.₇₅ from interface 1, relaxed Si₀.₂₅Ge₀.₇₅(001) under SiO₂ (at H106), from the valence edge of Si₀.₂₅Ge₀.₇₅"], "about": "Plane-wave PAW DFT, with waves that fade out about a cutoff of 510 eV and end at 561, the one k-point (¼, ¼, ¼) and 0.01 eV of Gaussian smearing. The meta-GGA r²SCAN and the screened hybrid HSE06 each relaxed all the atoms, at a fixed lattice. Each cell is a periodic stack of 200 to 350 atoms or so, and a charge's images are corrected for in a model of layered dielectrics. Each charge has the lowest form that a search found near that site with the charge kept at the defect. Where a level lies outside the stack's gap, one of its charges is only metastable, and may lie several eV over a form that gives its carrier to the bands. A layer's band edges are calculated apart, in the same functional on a k-mesh, and lined up by the potential at its inner atoms. They are the bulk material's, and lack a thin layer's confinement, though a monolayer's are those of the lone sheet. A crystal's have r²SCAN's shift from spin–orbit coupling, which nothing else has, and a glass's lie in the tails of its bands. Against 10 measured levels of dangling bonds at Si and SiC under SiO₂, HSE06 was 0.58 eV off on average (28% of the gap). That failed our check, as it did no better between like cases than predicting no change. On Si its +1/0 levels were on average 0.31 eV too low (28%), and its 0/−1 levels 0.13 eV too high (12%). On SiC those of a C adatom over a second-layer C, which may not be the measured centre, were 2.01 eV too high (62%). Against 46 measured levels of main-group defects in bulk crystals, placed in the middle of such stacks' channels, HSE06 gave a value for 43, and was 0.13 eV off on average (7% of the gap). That missed our marks, but beat predicting no change between like cases. Against 24 measured levels of transition metals placed likewise, HSE06 was 0.18 eV off on average (13% of the gap). That passed our check. Against 9 measured levels in insulators, which are less surely assigned, HSE06 gave a value for 7, and was 0.54 eV off on average (8% of the insulator's calculated gap), mostly too low. That missed our marks, but beat predicting no change between like cases. Against 36 measured valence offsets at insulators, HSE06 was 0.73 eV off on average (36% of their size), mostly too low. That missed our marks, but beat predicting no change between like cases. HSE06's isotropic hyperfine couplings were a median of 22% from 9 measured ones. That missed our marks, but beat predicting no change between like cases. On SiO₂ on relaxed Si₀.₂₅Ge₀.₇₅(001): The alloy's order has two planes of pure Ge and two of half Ge in turn, which a trend with depth will follow."}], "members": [{"member": "25%: a dangling bond on Ge, backed by two Si and one Ge, 0.9 Å into the Si₀.₇₅Ge₀.₂₅ from interface 1, relaxed Si₀.₇₅Ge₀.₂₅(001) under SiO₂ (at H106), from the valence edge of Si₀.₇₅Ge₀.₂₅", "note": "In r²SCAN the search found a lower electronic state for charge +1, whose energy is given without a relaxation of its own.", "HSE06": 1.48, "HISS": 1.86, "r²SCAN": 1.23}, {"member": "50%: a dangling bond on Ge, backed by two Si and one Ge, 0.9 Å into the Si₀.₅Ge₀.₅ from interface 1, relaxed Si₀.₅Ge₀.₅(001) under SiO₂ (at H106), from the valence edge of Si₀.₅Ge₀.₅", "HSE06": 1.3, "HISS": 1.67, "r²SCAN": 1.06}, {"member": "75%: a dangling bond on Ge, backed by two Si and one Ge, 0.9 Å into the Si₀.₂₅Ge₀.₇₅ from interface 1, relaxed Si₀.₂₅Ge₀.₇₅(001) under SiO₂ (at H106), from the valence edge of Si₀.₂₅Ge₀.₇₅", "HSE06": 1.2, "HISS": 1.56, "r²SCAN": 0.97}], "agreement": {"margin": 0.05, "all methods": {"on_each_member's_sign": {"agree": 3, "disagree": 0}, "on_each_pair's_order": {"agree": 3, "disagree": 0}}, "HISS against HSE06": {"on_each_member's_sign": {"agree": 3, "disagree": 0}, "on_each_pair's_order": {"agree": 3, "disagree": 0}, "mean_difference": 0.37, "mean_absolute_difference_as_percent_of_the_mean_size": 27.9, "mean_absolute_difference_in_changes_between_members_as_percent_of_their_mean_size": 7.1}, "r²SCAN against HSE06": {"on_each_member's_sign": {"agree": 3, "disagree": 0}, "on_each_pair's_order": {"agree": 3, "disagree": 0}, "mean_difference": -0.24, "mean_absolute_difference_as_percent_of_the_mean_size": 18.1, "mean_absolute_difference_in_changes_between_members_as_percent_of_their_mean_size": 7.1}}}]}